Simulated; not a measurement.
{"formula": "Bi2S3", "space_group": "Pnma", "property": "point defect", "of": {"defect": "P on S's site", "site": ["S", "4c", 0.0491, 0.25, 0.6286]}, "method": {"name": "HSE06 supercell at one k-point, with the atoms held where r²SCAN+rVV10 left them after a search in PBEsol, and corrected for its size", "program": "VASP 6.6.1, with our DFT code for the band gap and the permittivities, and pydefect 0.10.1 for the correction", "known_error": "Only two deep acceptors' levels were checked, which were 0.06 and 0.13 eV deeper than measured."}, "notes": ["Charges from +3 to −1 were calculated, in a supercell of 60 atoms whose images lie 11.1 Å apart. There, at one mean-value k-point, away from Γ, VASP relaxed 17 defect structures with PBEsol, and then, with r²SCAN+rVV10, the best at each charge that the defect held. A relaxation stops, often at its first step in the second functional, once it is predicted to gain under 4 meV more in the first or 8 meV in the second, and that gain is counted. One that runs out of steps may have up to 50 meV left. The size correction (after Kumagai and Oba) uses a static permittivity of 19 to 95 by axis. Of three sites it is on the one that is lowest at a charge of −1, by 0.06 and 0.08 eV in PBEsol. Its other charges were started only there, and on another site its levels may differ.", "The remaining notes are on the crystal's structure and ground state.", "Without spin–orbit coupling, the gap in r²SCAN+rVV10 of a compound of Pb, Bi or Po can be far wider than the real one, as it is in PbTe and Bi₂Te₃.", "With spin–orbit coupling a gap in r²SCAN+rVV10 is usually too narrow, so it needn't be nearer the real one than the gap without."], "caution": "Some of these results are doubtful; see the notes after them.", "structure": {"cell": {"a": 11.361, "b": 3.987, "c": 11.076}, "sites": [["Bi", "4c", 0.0133, 0.25, 0.1743], ["Bi", "4c", 0.3393, 0.25, 0.9672], ["S", "4c", 0.0491, 0.25, 0.6286], ["S", "4c", 0.2141, 0.25, 0.3067], ["S", "4c", 0.3784, 0.25, 0.5572]], "relaxed_in": "r²SCAN+rVV10", "starting_structure": "a measured one from the Crystallography Open Database"}, "values": {"host_band_gap_eV": 1.99, "stable_charges": [3, -1], "further_charges_may_be_stable": true, "transition_levels": [{"charges": "+3/-1", "above_valence_band_eV": 1.03, "below_conduction_band_eV": 0.95}]}, "ground_state": {"method": "r²SCAN+rVV10", "program": "our DFT code", "energy_above_hull_meV_per_atom": 0, "magnetic_order": "none"}, "notes_on_the_results": {"notes": ["VASP then ran HSE06 on five of the defect's structures and on the perfect cell, with the atoms held. Those are the states that were stable in r²SCAN or might become so, and the hybrid hasn't tested any other charge. The valence-band top is the perfect cell's highest level, moved by r²SCAN's step from its k-point to the true top, and the gap of 2.0 eV is HSE06's by our DFT code. These values leave out spin–orbit coupling, which narrows the ground state's gap by 0.47 eV.", "As the Fermi level rises through the gap, the defect's charge goes from +3 to −1. (+3/−1) lies 1.03 eV above the valence-band top and 0.95 eV below the conduction-band bottom. It takes more than one electron at once (negative U), and there the charge +2 lies 0.64 eV higher, +1 lies 0.14 eV higher and 0 lies 0.63 eV higher.", "Counting from the valence-band top, the study from r²SCAN+rVV10's energies, in the same gap, has (+3/−1) at 0.97 eV.", "At a charge of −1, it has 5 Bi at 2.63 to 2.94 Å, where S had 5 Bi at 2.61 to 3.04 Å. At a charge of +3, it has 2 S at 2.13 Å and 1 Bi at 2.85 Å, where S had 5 Bi at 2.61 to 3.04 Å, and lies 1.9 Å off the site.", "No charge more positive than +3 was calculated, though it may reach one, so a level may be missing. Only the nearest neighbours are listed, so longer bonds may be left out.", "The remaining notes are on the crystal's structure and ground state.", "Only estimates put some other structures of this formula higher, so one may still be lower. They rest partly on a stored DFT result in ABINIT's r²SCAN, shifted by a fit to the scale of our DFT code's r²SCAN+rVV10, and partly on a structure that a learned potential relaxed, and DFT didn't."]}, "run_times": {"this_property": ["Our DFT code, r²SCAN single point, 2 runs (20 atoms): 8 s (20 k-points) and 15 s (90 k-points) on 4 vCPUs (AMD EPYC).", "Our DFT code, r²SCAN single point with band energies, 3 runs (20 atoms, 20 k-points): from 5 s (bands at 22 k-points) to 7 s (bands at 44 k-points) on 16 vCPUs (AMD EPYC), summing to 19 s.", "Our DFT code, r²SCAN single point with band energies, 3 runs (20 atoms): from 9 s (20 k-points, bands at 10 k-points) to 18 s (48 k-points, bands at 4 k-points) on 4 vCPUs (AMD EPYC), summing to 36 s.", "Our DFT code, HSE06 single point with band energies (20 atoms, 24 k-points, bands at 5 k-points): 73 s on 32 vCPUs (AMD EPYC).", "Our DFT code, r²SCAN DFPT Γ-point phonons, permittivity and Born charges with their ground state (20 atoms, 32 k-points, 108-point k-mesh for the density and further k-points of its own for the field's response): 1.8 min on 16 vCPUs (AMD EPYC).", "pydefect, finite-size charge corrections, 22 runs: 2 to 3 s each on 4 vCPUs, summing to 51 s.", "Its runs, timed or not, include those on the perfect crystal, and the semilocal search for the defect's structures."]}}